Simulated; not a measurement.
{"formula": "La4AuTe3", "space_group": "Cmmm", "property": "orbital make-up of the electronic states", "method": {"name": "r²SCAN+rVV10, with Löwdin's projections of the states", "program": "our DFT code", "known_error": "In our tests on 61 crystals, our DFT code and VASP agreed within 0.05 eV on a centre and 1 point on a share nine times in ten, but another choice of orbitals often changes a share by 10 to 60% of itself, and typically moves a centre by 0.1 eV, or by 0.3 for an early metal's d and 0.7 for a metal's p."}, "notes": ["Our DFT code projects the states on free atoms' orbitals, made orthogonal by Löwdin's method, and our own script averages over energy, so counts and shares are approximate.", "The values leave out spin–orbit coupling."], "caution": "The crystal's structure or ground state is in some doubt; see the notes after the results.", "structure": {"cell": {"a": 9.249, "b": 12.893, "c": 4.42}, "sites": [["La", "4g", 0.2685, 0, 0], ["La", "4j", 0, 0.2544, 0.5], ["Au", "2c", 0.5, 0, 0.5], ["Te", "2d", 0, 0, 0.5], ["Te", "4e", 0.25, 0.25, 0]], "relaxed_in": "r²SCAN+rVV10", "starting_structure": "a calculated one from the Alexandria database"}, "values": {"filled_shells": null, "shares_at_the_fermi_level_percent": null}, "ground_state": {"method": "r²SCAN+rVV10", "program": "our DFT code", "energy_above_hull_meV_per_atom": 23, "magnetic_order": "ferromagnetic", "kind_of_order_is_decided_in_this_method": false}, "notes_on_the_results": {"notes": ["A run for this analysis departs from the ground state's: a moment differs by 0.17 μB. So one of the two isn't converged, or they are in different states. For that reason its figures, which follow, don't count as the crystal's values. Filled states per atom, of the shells that this analysis covers, with their centre, and in brackets their mean energies around the 10% and the 90% mark: La 5d, 2.2 electrons at −2.50 eV (−6.99 to −0.20); La 4f, 0.2 electrons at −2.35 eV (−4.69 to −0.13); Au 5d, 9.5 electrons at −4.95 eV (−5.11 to −4.67); Te 5s, 1.6 electrons at −11.94 eV (−12.23 to −11.75); Te 5p, 4.4 electrons at −3.66 eV (−4.63 to −2.98). Energies are from the Fermi level, and states are counted down to −12 eV, or −17 for La 5d, Te 5s and Te 5p. A shell may have gaps between its marks, and a little weight in a distant band can pull either one far out. The d shell of La is wide enough to take in part of its neighbours' states, so its count can be too high. The f shell of La is empty in the free atom, so what is counted in it is mixed in from other states, and depends much on the projection.", "A run for this analysis departs from the ground state's: a moment differs by 0.17 μB. So one of the two isn't converged, or they are in different states. For that reason its figures, which follow, don't count as the crystal's values. States at the Fermi level, per eV and per atom of each element: La 5d 1.015, La 4f 0.122, Au 5d 0.054, Te 5s 0.005 and Te 5p 0.090. So the states there are 71% La 5d, 9% La 4f, 1% Au 5d, 5% Te 5p and 14% in other orbitals. The d shell of La is wide enough to take in part of its neighbours' states, so its share can be too high. The f shell of La is empty in the free atom, so its share depends much on the projection. All the states, of both spins, per eV and atom: 0.712 at the Fermi level. Below it they average 0.764 over 0.3 eV and 0.417 over 1.5 eV, and above it 0.542 and 1.120. Within 1.5 eV of the Fermi level, and averaged over about 0.1 eV, that density is highest (4.21) at the upper end of that range. Unaveraged, it is under 0.002, as in a gap or a very light band, from about −2.47 to −0.97 eV.", "The remaining notes are on the crystal's structure and ground state.", "The magnetic order is undecided, since a rougher run with opposed spins, which are slight within the atomic spheres, ended near or below parallel spins and wasn't followed up. DFT often gives a metal weak moments that the real one lacks, so this one's may not be real."]}, "run_times": {"this_property": ["Our DFT code, r²SCAN+rVV10 single point with density of states, 3 runs (8 atoms, 1,215-point k-mesh for the density of states, spin-polarised): from 97 s (200 k-points) to 2.5 min (588 k-points) on 16 vCPUs (AMD EPYC), summing to 6.4 min."]}}